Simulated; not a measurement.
{"formula": "BiSnSbO6", "space_group": "P-31c", "property": "point defect", "of": {"defect": "W on Sb's site"}, "method": {"name": "HSE06 supercell at one k-point, with the atoms held where r²SCAN left them after a search in PBEsol, and corrected for its size", "program": "VASP 6.6.1, with our DFT code for the band gap and the permittivities, and pydefect 0.10.1 for the correction"}, "notes": ["Charges from +1 to −1 were calculated, in a supercell of 72 atoms whose images lie 9.9 Å apart. There, at one mean-value k-point, away from Γ, VASP relaxed eleven defect structures with PBEsol, and then, with r²SCAN, the best at each charge that the defect held. A relaxation stops, often at its first step in the second functional, once it is predicted to gain under 4 meV more in the first or 8 meV in the second, and that gain is counted. One that runs out of steps may have up to 50 meV left. The size correction (after Kumagai and Oba) uses a static permittivity of 23 to 24 by axis.", "Where W has a partly filled d or f shell, its levels are less sure, since its structures and spins come from semilocal functionals, and a hybrid too can misplace such a shell.", "Each charge's spin was chosen at a k-point that splits degenerate levels, and in PBEsol unless another came close there, so a higher one may be the true one. Only the nearest neighbours are listed, so longer bonds may be left out.", "In such a compound of Bi, HSE06's gap may be too wide as well as too narrow, and the levels' depths err with it.", "Spin–orbit coupling is left out, though it is strong in the 5d shell of W, so any level or spin that involves that shell is less sure.", "The remaining notes are on the crystal's structure and ground state.", "With spin–orbit coupling a gap in r²SCAN is usually too narrow, so it needn't be nearer the real one than the gap without."], "caution": "Some of these results are doubtful; see the notes after them.", "structure": {"cell": {"a": 5.359, "c": 9.925}, "sites": [["Bi", "2b", 0, 0, 0], ["Sn", "2c", "1/3", "2/3", 0.25], ["Sb", "2d", "2/3", "1/3", 0.25], ["O", "12i", 0.0104, 0.3699, 0.6395]], "relaxed_in": "r²SCAN", "starting_structure": "a calculated one from the Alexandria database"}, "values": {"host_band_gap_eV": 3.44, "stable_charges": [1, 0, -1], "further_charges_may_be_stable": true, "transition_levels": [{"charges": "+1/0", "above_valence_band_eV": 2.52, "below_conduction_band_eV": 0.92}, {"charges": "0/-1", "above_valence_band_eV": 3.18, "below_conduction_band_eV": 0.26}]}, "ground_state": {"method": "r²SCAN", "program": "our DFT code", "energy_above_hull_meV_per_atom": 29, "magnetic_order": "none"}, "notes_on_the_results": {"notes": ["VASP then ran HSE06 on four of the defect's structures and on the perfect cell, with the atoms held. Those are the states that were stable in r²SCAN or might become so, with any other spin that lay lowest in PBEsol but that neither of the two could hold, and the hybrid hasn't tested any other charge. The valence-band top is the perfect cell's highest level, moved by r²SCAN's step from its k-point to the true top, and the gap of 3.4 eV is HSE06's by our DFT code. These values leave out spin–orbit coupling, which narrows the ground state's gap by 0.38 eV.", "As the Fermi level rises through the gap, the defect's charge goes from +1 to 0, then −1. (+1/0) lies 2.52 eV above the valence-band top and 0.92 eV below the conduction-band bottom. (0/−1) lies 3.18 eV above the valence-band top and 0.26 eV below the conduction-band bottom.", "Counting from the valence-band top, the study from r²SCAN's energies, in the same gap, has (+1/0) at 2.28 eV. That study's energy at a charge of 0 isn't plain r²SCAN's, whose self-interaction tends to spread a carrier. The trapped electron's energy is taken from its orbital, as calculated in the same structure without that carrier. Not all of that study's levels are settled.", "At a charge of +1, it has 6 O at 1.93 Å, where Sb had 6 O at 1.99 Å. At a charge of 0, with one unpaired electron and 79% of the atoms' spin on one W, it has 6 O at 1.92 to 2.06 Å, where Sb had 6 O at 1.99 Å. At a charge of −1, with two unpaired electrons and 85% of the atoms' spin on one W, it has 6 O at 1.97 to 2.07 Å, where Sb had 6 O at 1.99 Å.", "With self-interaction taken out, the study in r²SCAN traps an electron 1.16 eV from the conduction-band bottom, at a charge of 0. Methods can differ by half an eV or more on such a carrier, even on one structure.", "No starting structure put a second electron into the first one's distortion, so a state with two may lie lower than any here, which would deepen its level or add one.", "The remaining notes are on the crystal's structure and ground state.", "Without spin–orbit coupling, a wide gap in r²SCAN of an oxide of Bi is typically within about 10% of the measured edge of absorption."], "on_the_method": {"known_error": "Twenty donors' levels were 0.13 eV from measured ones on average, but the eight deeper than 0.1 eV were 0.3 off and the worst 1.2."}}, "run_times": {"this_property": ["Our DFT code, r²SCAN single point (18 atoms, 48 k-points): 13 s on 4 vCPUs (AMD EPYC).", "Our DFT code, HSE06 single point (18 atoms, 48 k-points): 42 s on 16 vCPUs (AMD EPYC).", "Our DFT code, r²SCAN single point with band energies (18 atoms, 75 k-points, bands at 4 k-points): 10 s on 4 vCPUs (AMD EPYC).", "Our DFT code, r²SCAN DFPT Γ-point phonons, permittivity and Born charges with their ground state (18 atoms, 48 k-points, further k-points of its own for the field's response): 47 s on 16 vCPUs (AMD EPYC).", "pydefect, finite-size charge corrections, 19 runs: 2 to 4 s each on 4 vCPUs, summing to 46 s.", "Its runs, timed or not, include those on the perfect crystal, and the semilocal search for the defect's structures."]}}